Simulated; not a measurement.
{"reaction": "MoCpMe(CO)3 → MoCp(CO)3 + Me", "what": "Loss of Me from tricarbonyl(cyclopentadienyl)(methyl)molybdenum as a radical, in the gas", "ligands": {"Cp": "cyclopentadienyl", "Me": "methyl", "CO": "carbonyl"}, "about": "Each species is calculated as one uncharged molecule in vacuum, in its lowest form found, whatever its form in a real solid, liquid or vapour. Molecules are chosen to fill series, and some have never been made.", "series": ["Loss of X from MoCp(CO)3X as a radical, in the gas"], "method": {"program": "The DFT code, in Gaussian basis sets, with all electrons and scalar relativity (X2C).", "structures": "Shapes, conformers and spins were searched with the learned potential OrbMol-v2. The lowest few of each spin were then relaxed in PBE0-D3(BJ), which also gave the harmonic vibrations. That used x2c-TZVPPall on C and H, and the energies' basis on other atoms.", "energies": "Single points on those structures, each with a search for lower electronic states, in x2c-TZVPPall (quadruple zeta from K on) with added diffuse functions, and with no counterpoise correction. Open shells are unrestricted, and so is a singlet where that lowers it. Each species has the spin that is lowest in ωB97M-V, which is the main method. ωB97M(2) is a double hybrid. Its second-order term can fail badly for a partly filled d shell, above all in the first row.", "CCSD(T)": "On restricted Hartree–Fock orbitals, in x2c-TZVPPall, plus MP2's change on going to x2c-QZVPPall with added diffuse functions. Hf to Hg instead have cc-pwCVTZ-PP and cc-pwCVQZ-PP, with core potentials. The valence is correlated, with any shells just under it, and the rest is frozen. It isn't extrapolated to a complete basis.", "thermal_terms": "An ideal gas at 1 bar, of rigid rotors with PBE0-D3(BJ)'s unscaled harmonic vibrations. The entropy of modes under about 100 cm⁻¹ is damped by Grimme's formula. Only one conformer counts, so entropies and free energies of floppy molecules are rough. All the methods share these terms, and the spin–orbit shift.", "charges_and_bond_orders": "Intrinsic charges and spin populations come from the DFT code's own form of intrinsic atomic orbitals, and bond orders are Wiberg–Mayer indices in similar orbitals.", "spin_orbit_coupling": "Its shift is that of self-consistent two-component PBE0, in a triple-zeta basis with spin–orbit core potentials on heavy atoms. A light degenerate radical has its first-order lowering instead, and a free F, Cl or Br atom has its hydride's shift plus that lowering (an atom's from the DFT code's built-in PBE atom)."}, "check_against_measurements": "On 30 measured transition metals' bond enthalpies (nearly all to F, Cl or methyl, and none of them to Zr or Hf), ωB97M-V is off by a mean of 18 kJ/mol (4.8%), and passes the marks that were set beforehand. Its changes between like molecules are 23% off, and 47 of the 49 clear ones have the right sign. The other methods' mean errors are PBE0-D3(BJ) 3.7%, r²SCAN-D4 6.2%, ωB97M(2) 5.3%, CCSD(T) 3.8% on 25. CCSD(T)'s leaves out 1 case with a free Cu atom or opposed spins, withheld by a rule made after this check showed that such values can be far off.", "check_of_the_search": "Of 139 random reactions that were searched again, with 2.5 times the effort and other random starts, 0 of 263 species and 2 of 32 saddles came out over 4 kJ/mol lower. The largest fall in a barrier was 41 kJ/mol (13%). The reaction enthalpies moved by a mean of 0.1 kJ/mol (0.04%). That leaves out 1 whose repeat hadn't ended.", "products_less_reactants": {"enthalpy_at_298_K_kJ_per_mol": {"ωB97M-V": 193.4, "PBE0-D3(BJ)": 187.0, "r²SCAN-D4": 174.3, "ωB97M(2)": 204.7, "CCSD(T)": 198.7}, "agreement": "The 5 values agree on its sign. They span 30 kJ/mol, or 16% of ωB97M-V's.", "its_parts_kJ_per_mol": {"ωB97M-V electronic energy": 208.8, "spin–orbit shift": -0.1, "PBE0-D3(BJ) zero-point energy": -20.9, "heating to 298 K": 5.5}, "PBE0-D3(BJ)_entropy_at_298_K_J_per_mol_K": 170, "ωB97M-V_Gibbs_energy_at_1_bar_kJ_per_mol": {"298 K": 143, "500 K": 108, "700 K": 74}, "D3(BJ)_dispersion's_part_of_PBE0's_value_kJ_per_mol": 14.7}, "the_broken_bond_in_PBE0-D3(BJ)": {"ligand": "Me", "distances_Å": {"Mo–C": 2.298}, "bond_order": 0.63, "relaxed_force_constant_N_per_m": 142, "ligand's_intrinsic_charge_e": -0.2, "ligand's_Bader_charge_e": -0.26, "electronic_energy_to_part_the_unrelaxed_fragments_kJ_per_mol": 243, "their_relaxation_afterwards_kJ_per_mol": {"the rest": -8, "the ligand": -32}}, "ceilings_on_the_rate": {"method": "A rough ceiling, as no path was searched: the equilibrium constant, times the rate at which the two products would rejoin if every collision of hard spheres 5 Å across did so, and at most kT/h. A barrier to rejoining, a change of spin or the need to line up makes the real rate lower, perhaps by powers of ten. It's the forward rate alone, in the high-pressure limit, so a small molecule at a reactor's pressure can be far slower, and a surface far faster. The rates aren't checked against measurements, and an error of 10 kJ/mol changes one 8-fold at 300 °C. The methods share their entropies, whose error can be tenfold too, and isn't in the spread.", "200 °C": {"log10_of_the_rate_per_s": {"ωB97M-V": -2.4, "PBE0-D3(BJ)": -1.7, "r²SCAN-D4": -0.3, "ωB97M(2)": -3.7, "CCSD(T)": -3.0}, "spread_across_methods_in_powers_of_ten": 3.4, "in_ωB97M-V": {"set_by": "the products' parting", "ΔH_kJ_per_mol": 194, "log10_of_the_prefactor_of_exp(−ΔH/RT)_per_s": 18.9}}, "300 °C": {"log10_of_the_rate_per_s": {"ωB97M-V": 1.2, "PBE0-D3(BJ)": 1.8, "r²SCAN-D4": 3.0, "ωB97M(2)": 0.2, "CCSD(T)": 0.7}, "spread_across_methods_in_powers_of_ten": 2.8, "in_ωB97M-V": {"set_by": "the products' parting", "ΔH_kJ_per_mol": 193, "log10_of_the_prefactor_of_exp(−ΔH/RT)_per_s": 18.8}}, "400 °C": {"log10_of_the_rate_per_s": {"ωB97M-V": 3.8, "PBE0-D3(BJ)": 4.3, "r²SCAN-D4": 5.3, "ωB97M(2)": 2.9, "CCSD(T)": 3.4}, "spread_across_methods_in_powers_of_ten": 2.4, "in_ωB97M-V": {"set_by": "the products' parting", "ΔH_kJ_per_mol": 192, "log10_of_the_prefactor_of_exp(−ΔH/RT)_per_s": 18.7}}}, "species": [{"species": "MoCpMe(CO)3", "name": "tricarbonyl(cyclopentadienyl)(methyl)molybdenum", "formula": "C9H8MoO3", "spin": "singlet", "spins_tried": ["singlet", "triplet", "quintet"], "starts_relaxed": {"by the learned potential": 38, "by DFT, until clearly higher": 3}, "in_PBE0-D3(BJ)": {"bonds_to_the_centre": [{"ligand": "Cp", "count": 1, "binds": "by 5 of its 5 possible donor atoms", "distances_Å": {"Mo–C": [2.318, 2.318, 2.355, 2.355, 2.376]}, "sum_of_those_bonds'_orders": 1.21, "ligand's_intrinsic_charge_e": -0.23}, {"ligand": "Me", "count": 1, "distances_Å": {"Mo–C": 2.298}, "bond_order": 0.63, "relaxed_force_constant_N_per_m": 142, "ligand's_intrinsic_charge_e": -0.2}, {"ligand": "CO", "count": 3, "distances_Å": {"Mo–C": 1.971}, "bond_order": 0.99, "relaxed_force_constant_N_per_m": 280, "ligand's_intrinsic_charge_e": -0.05}], "angles_degrees": {"C–Mo–C": [72, 78, 104, 131], "C–Mo–Cp": [111, 119, 127]}, "centre's_charge_e": {"intrinsic": 0.58, "Bader": 1.39}, "dipole_moment_D": 3.94, "highest_filled_level_eV": -6.41, "orbital_gap_eV": 5.11, "zero_point_energy_kJ_per_mol": 386.9, "entropy_at_298_K_J_per_mol_K": 474, "strongest_harmonic_infrared_bands_[cm⁻¹,km/mol]": [[518, 63], [592, 62], [830, 67], [2047, 2094], [2121, 751]], "atoms_Å": "Mo 0.000 0.000 0.000; C 0.815 1.625 1.439; C -0.541 1.373 1.788; C -1.356 1.792 0.707; C -0.506 2.301 -0.302; C 0.832 2.199 0.143; H 1.677 1.439 2.060; H -0.890 0.962 2.722; H -2.433 1.746 0.666; H -0.824 2.685 -1.258; H 1.707 2.515 -0.402; C -0.572 -0.023 -2.226; H -0.513 -0.998 -2.702; H 0.099 0.661 -2.746; H -1.595 0.344 -2.308; C -1.451 -1.312 -0.243; O -2.319 -2.043 -0.388; C 1.515 -0.756 -1.009; O 2.403 -1.158 -1.608; C 0.582 -1.460 1.192; O 0.919 -2.311 1.881"}}, {"species": "MoCp(CO)3", "name": "tricarbonyl(cyclopentadienyl)molybdenum", "formula": "C8H5MoO3", "spin": "doublet", "⟨S²⟩_in_ωB97M-V": 0.756, "spins_tried": ["doublet", "quartet", "sextet"], "starts_relaxed": {"by the learned potential": 38, "by DFT, until clearly higher": 4}, "in_PBE0-D3(BJ)": {"bonds_to_the_centre": [{"ligand": "Cp", "count": 1, "binds": "by 5 of its 5 possible donor atoms", "distances_Å": {"Mo–C": [2.325, 2.325, 2.355, 2.356, 2.38]}, "sum_of_those_bonds'_orders": 1.22, "ligand's_intrinsic_charge_e": -0.27}, {"ligand": "CO", "count": 2, "distances_Å": {"Mo–C": 1.986}, "bond_order": 1.05, "relaxed_force_constant_N_per_m": 250, "ligand's_intrinsic_charge_e": -0.09}, {"ligand": "CO", "count": 1, "distances_Å": {"Mo–C": 1.957}, "bond_order": 1.09, "relaxed_force_constant_N_per_m": 293, "ligand's_intrinsic_charge_e": -0.08}], "angles_degrees": {"C–Mo–C": [82, 99], "C–Mo–Cp": [119, 128]}, "centre's_charge_e": {"intrinsic": 0.54, "Bader": 1.29}, "centre's_intrinsic_spin_population": 0.66, "dipole_moment_D": 4.03, "highest_filled_level_eV": -6.3, "orbital_gap_eV": 2.75, "zero_point_energy_kJ_per_mol": 287.9, "entropy_at_298_K_J_per_mol_K": 450, "strongest_harmonic_infrared_bands_[cm⁻¹,km/mol]": [[500, 44], [610, 43], [821, 62], [2028, 2376], [2109, 798]], "atoms_Å": "Mo 0.000 0.000 0.000; C 1.435 -1.849 -0.259; C 1.212 -1.265 -1.529; C -0.171 -1.411 -1.841; C -0.791 -2.084 -0.761; C 0.201 -2.362 0.211; H 2.382 -1.909 0.254; H 1.961 -0.816 -2.161; H -0.653 -1.091 -2.750; H -1.834 -2.354 -0.697; H 0.041 -2.864 1.153; C -1.753 0.772 0.526; O -2.781 1.205 0.785; C 0.070 1.611 -1.110; O 0.115 2.543 -1.777; C 1.182 1.088 1.167; O 1.900 1.709 1.808"}}, {"species": "Me", "name": "methyl radical", "formula": "CH3", "smiles": "[CH3]", "spin": "doublet", "⟨S²⟩_in_ωB97M-V": 0.753}], "run_times": ["search over shapes, conformers and spins, with the learned potential OrbMol-v2, 3 runs (4 to 21 atoms): 14 to 168 s each on 4 vCPUs (AMD EPYC).", "PBE0-D3(BJ) relaxations and vibrations, in the DFT code (21 atoms): 324 s on 16 vCPUs (AMD EPYC).", "single points in four functionals, with PBE0's charges and bond orders, in the DFT code (21 atoms): 127 s on 16 vCPUs (AMD EPYC).", "PBE0-D3(BJ) relaxations and vibrations, in the DFT code (17 atoms): 993 s on 8 vCPUs (AMD EPYC).", "single points in four functionals, with PBE0's charges and bond orders, in the DFT code (17 atoms): 294 s on 8 vCPUs (AMD EPYC).", "PBE0-D3(BJ) relaxations and vibrations, in the DFT code (4 atoms): 14 s on 4 vCPUs (Intel Xeon).", "single points in four functionals, with PBE0's charges and bond orders, in the DFT code (4 atoms): 15 s on 4 vCPUs (AMD EPYC).", "PBE0 single points without and with spin–orbit coupling, in the DFT code, 2 runs (17 to 21 atoms): 19 to 96 s each on 8 vCPUs (AMD EPYC).", "CCSD(T) in a triple-zeta basis, and MP2 in a quadruple-zeta one, in the DFT code, 2 runs (17 to 21 atoms): 34 to 101 s each on one H200.", "PBE0 single points without and with spin–orbit coupling, in the DFT code (4 atoms): 3 s on 4 vCPUs (AMD EPYC).", "CCSD(T) in a triple-zeta basis, and MP2 in a quadruple-zeta one, in the DFT code (4 atoms): 4 s on 4 vCPUs (AMD EPYC).", "PBE0-D3(BJ) single points of the two unrelaxed fragments, in the DFT code (17 atoms): 13 s on 8 vCPUs (AMD EPYC)."]}